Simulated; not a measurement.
{"formula": "Ba6AgO2", "space_group": "C2/c", "property": "magnetic moments under pressure", "method": {"name": "r²SCAN+rVV10, from cells of slightly less and more volume with the shape and atoms relaxed, at 0 K", "program": "dft", "known_error": "In our tests of r²SCAN on three strongly magnetic metals, the net moment's fall with pressure was within 12% of the measured one in two of them, but three times too small in YFe₂, and in 29 crystals whose d ln m/d ln V was 1 or more, another meta-GGA found no magnetic order in half, and typically differed by a factor of two in the rest."}, "notes": ["The remaining notes are on the crystal's structure and ground state.", "r²SCAN+rVV10 can give a metal moments that are too large, or that the real one lacks, and can choose the wrong order."], "caution": "Some of these results are doubtful; see the notes after them.", "structure": {"cell": {"a": 15.276, "b": 14.128, "c": 7.7, "beta": 104.53}, "sites": [["Ba", "8f", 0.1236, 0.2202, 0.1203], ["Ba", "8f", 0.1307, 0.4116, 0.6608], ["Ba", "8f", 0.153, 0.0618, 0.5739], ["Ag", "4e", 0, 0.3992, 0.25], ["O", "8f", 0.2022, 0.0793, 0.2798]], "relaxed_in": "r²SCAN+rVV10", "starting_structure": "a calculated one from the Alexandria database"}, "values": {"log_moment_slope_with_log_volume": null, "hydrostatic_bulk_modulus_GPa": 12.7}, "ground_state": {"method": "r²SCAN+rVV10", "program": "dft", "energy_above_hull_meV_per_atom": 55, "magnetic_order": "ferromagnetic", "kind_of_order_is_decided_in_this_method": false}, "notes_on_the_results": {"notes": ["With 2% less and more volume (steps of 0.02 in ln V), and the shape and atoms relaxed, in the same magnetic order, the pressure changes by +0.27 and −0.24 GPa, which is a bulk modulus of 12.7 GPa. Each 1% of volume changes a by 0.32%, b by 0.26% and c by 0.48%, and the angles too.", "The integral of the spin density's size, which is 0.29 μB per atom, changes by +1.09% when squeezed and by −1.41% when stretched, but some spins turn over, so no slope is given.", "Its elastic constants didn't settle whether the structure is mechanically stable, and these results are for it with its symmetry kept.", "The remaining notes are on the crystal's structure and ground state.", "The magnetic order is undecided, since a rougher run with opposed spins, which are slight within the atomic spheres, ended near or below parallel spins and wasn't followed up.", "A distortion to a lower symmetry shifts atoms by up to 0.02 Å, which is averaged out in the structure that is given."]}, "run_times": {"this_property": ["r²SCAN+rVV10 relaxation in a fixed cell, 10 runs (18 atoms, 147 k-points, spin-polarised): from 15 min (4 steps) to 36 min (5 steps) on 16 vCPUs (Intel Xeon), summing to 4.1 h."]}}